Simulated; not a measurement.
{"material": "amorphous Ga₀.₆Hf₀.₄O₁.₂₄N₀.₃₁ on GaN", "family": "amorphous insulators on GaN and silicon carbide", "design": {"channel": "GaN", "host": "Ga", "guest": "Hf", "share": 0.4, "nitrogen": 0.2}, "what": "one cell of amorphous Ga₀.₆Hf₀.₄O₁.₂₄N₀.₃₁", "formula": "Ga27Hf18N13O57", "method": "Quenched from the melt with the learned potential PET-MAD, which also gave the vibrations, and relaxed with its cell in r²SCAN (our DFT code). The gap with vibrations is from one snapshot, so its difference from the gap at rest is noisy. A gap is at Γ. It passes over one filled level for every 20 anions, and up to as many empty ones that are spread over fewer than ten atoms. The optical permittivity is from r²SCAN in VASP.", "check_against_measurements": {"summary": "Barriers for holes were compared with 18 photoemission values from three groups, mostly of simple oxides on GaN. A change of insulator within one group's values was 0.63 eV off, against 1.03 eV for predicting no change, but among the metal oxides alone it was hardly better than predicting no change. Barriers for electrons failed the same check (1.6 eV off, no better than no change), and oxynitrides, the interface's own dipole and the other properties are unchecked.", "properties": {"barrier for holes": {"bar": "missed, with an error in a change of 0.63 eV, where 0.5 was allowed and predicting no change gives 1.03", "least_change_taken_as_resolved": "0.65 eV"}}, "failed": {"barrier for electrons": "an error in a change of 1.63 eV, against a bar of 0.50 and 1.60 for predicting no change"}}, "known_limit": "Against 12 measured cases on GaN and SiC, ten of this method's conduction edges were within about 0.8 eV, as often high as low. MgO's was about 3 eV too low, and that of an oxide of Al and Ti 1.5 eV too high. So a change in the barrier for electrons between insulators was no better than predicting none.", "caveats": ["By our own rule, a cell is partly crystallised if its cations' strongest Bragg peak is over half a perfect crystal's. Glassy ones have 0.15 to 0.4 of it, and some lie between.", "The hybrid's gaps of these glasses can miss those of real films by about 2 eV either way. Silica's is 9.9 eV against a measured 8.9 (Afanas'ev and Stesmans, 2000), and MgO's barriers on GaN are 2.3 eV for holes and 0.1 for electrons, against a measured 1.2 and 2.8 (Supardan and colleagues, 2019)."], "quench_ps": 14.4, "partly_crystallised": false, "density_g_cm3": 6.844, "optical_permittivity_zz": 4.018, "gap_ev": {"r2scan": 3.228, "hse06": 4.151, "dielectric_dependent_pbe0": 4.88, "dielectric_dependent_pbe0_with_vibrations": 4.545}, "cations": {"Ga": {"anions_around": 4.296, "median_bond_angstrom": 1.902}, "Hf": {"anions_around": 6.056, "median_bond_angstrom": 2.104}}, "largest_force_left_ev_angstrom": 0.046, "structure_from_learned_potential": {"lattice_angstrom": [[11.502, 0.0, 0.0], [0.0, 11.502, 0.0], [0.0, 0.0, 11.502]], "sites_fractional": [["O", 0.1342, 0.552, 0.0789], ["O", 0.5243, 0.2776, 0.7144], ["O", 0.6805, 0.5325, 0.874], ["O", 0.3965, 0.1558, 0.9069], ["Ga", 0.722, 0.4116, 0.9736], ["O", 0.9441, 0.959, 0.426], ["O", 0.3608, 0.3804, 0.8679], ["Ga", 0.9669, 0.3265, 0.9179], ["Hf", 0.6912, 0.9508, 0.7099], ["Ga", 0.3371, 0.3524, 0.2417], ["N", 0.8695, 0.9296, 0.6511], ["Ga", 0.4423, 0.8927, 0.7143], ["Ga", 0.5015, 0.8523, 0.2569], ["O", 0.7602, 0.9709, 0.9809], ["Ga", 0.1249, 0.4721, 0.3607], ["O", 0.8088, 0.3068, 0.8929], ["Ga", 0.849, 0.3718, 0.5485], ["Hf", 0.6184, 0.8584, 0.9648], ["Ga", 0.0174, 0.548, 0.7914], ["Ga", 0.9089, 0.6197, 0.407], ["O", 0.5292, 0.6983, 0.9447], ["N", 0.3445, 0.5706, 0.9887], ["O", 0.9845, 0.8885, 0.8732], ["O", 0.9489, 0.1452, 0.9365], ["Ga", 0.1379, 0.6992, 0.0082], ["Hf", 0.4385, 0.5657, 0.3447], ["O", 0.0924, 0.7567, 0.6493], ["N", 0.88, 0.2157, 0.5055], ["O", 0.3027, 0.6211, 0.5021], ["N", 0.4165, 0.9678, 0.322], ["O", 0.839, 0.4765, 0.428], ["Ga", 0.7445, 0.4869, 0.2877], ["O", 0.0173, 0.4472, 0.2499], ["Hf", 0.2078, 0.8074, 0.7866], ["Hf", 0.6095, 0.2918, 0.1669], ["O", 0.7123, 0.8008, 0.8114], ["Hf", 0.4898, 0.521, 0.8965], ["Ga", 0.4305, 0.2759, 0.0077], ["N", 0.5586, 0.3837, 0.0095], ["O", 0.0669, 0.6115, 0.429], ["O", 0.3091, 0.9709, 0.7926], ["N", 0.1377, 0.3495, 0.4737], ["O", 0.6101, 0.8213, 0.1444], ["O", 0.5259, 0.6283, 0.496], ["Ga", 0.3782, 0.2504, 0.7743], ["Hf", 0.3169, 0.0012, 0.972], ["O", 0.9419, 0.4965, 0.9354], ["O", 0.901, 0.6634, 0.7701], ["N", 0.6703, 0.0753, 0.5697], ["N", 0.2463, 0.8186, 0.9788], ["O", 0.2567, 0.0791, 0.1258], ["Hf", 0.2363, 0.0634, 0.6363], ["Ga", 0.1277, 0.2081, 0.379], ["Hf", 0.9028, 0.0128, 0.2665], ["O", 0.4119, 0.7061, 0.2307], ["Hf", 0.0978, 0.34, 0.6564], ["O", 0.7143, 0.1971, 0.0768], ["O", 0.2748, 0.4908, 0.3023], ["O", 0.9352, 0.4105, 0.6758], ["O", 0.4329, 0.4084, 0.4915], ["Ga", 0.4164, 0.6436, 0.6161], ["Ga", 0.5362, 0.4077, 0.6126], ["O", 0.7675, 0.7311, 0.0184], ["Ga", 0.0356, 0.0488, 0.8341], ["O", 0.0343, 0.1704, 0.7084], ["O", 0.4825, 0.4223, 0.25], ["O", 0.1313, 0.6526, 0.8531], ["O", 0.385, 0.9992, 0.5825], ["O", 0.8388, 0.8597, 0.2071], ["N", 0.3552, 0.7546, 0.7144], ["O", 0.4867, 0.526, 0.7111], ["O", 0.0669, 0.3116, 0.0477], ["O", 0.1309, 0.5162, 0.6668], ["Ga", 0.6612, 0.2004, 0.6779], ["Ga", 0.9544, 0.811, 0.7282], ["Ga", 0.3097, 0.3063, 0.4927], ["Hf", 0.8976, 0.8638, 0.0325], ["N", 0.2918, 0.2254, 0.3397], ["O", 0.6973, 0.333, 0.3139], ["Ga", 0.7692, 0.6611, 0.8637], ["Hf", 0.7077, 0.1914, 0.4253], ["O", 0.1267, 0.0912, 0.4993], ["Ga", 0.7817, 0.1408, 0.945], ["O", 0.6859, 0.341, 0.582], ["Ga", 0.7318, 0.7234, 0.194], ["O", 0.8664, 0.6259, 0.2467], ["O", 0.5494, 0.9521, 0.8251], ["O", 0.7286, 0.1131, 0.7931], ["Ga", 0.3673, 0.1009, 0.2537], ["Hf", 0.3915, 0.7269, 0.0512], ["O", 0.1081, 0.3766, 0.8369], ["Ga", 0.6546, 0.7034, 0.4336], ["O", 0.9911, 0.7171, 0.0675], ["N", 0.8072, 0.712, 0.491], ["Hf", 0.2184, 0.4391, 0.9755], ["O", 0.9875, 0.9973, 0.1074], ["O", 0.5699, 0.8706, 0.6098], ["O", 0.1581, 0.0789, 0.9317], ["O", 0.1107, 0.9633, 0.7096], ["Hf", 0.9612, 0.0806, 0.5721], ["O", 0.7594, 0.0894, 0.2998], ["O", 0.7864, 0.4522, 0.1207], ["O", 0.2958, 0.3303, 0.0871], ["Ga", 0.8525, 0.8576, 0.5063], ["Hf", 0.9576, 0.5351, 0.1182], ["Ga", 0.156, 0.6356, 0.5626], ["O", 0.6077, 0.852, 0.3866], ["O", 0.0372, 0.1455, 0.2631], ["O", 0.5398, 0.1574, 0.4026], ["Hf", 0.0917, 0.1423, 0.0852], ["O", 0.4677, 0.1927, 0.1531], ["N", 0.638, 0.6139, 0.2915], ["N", 0.2732, 0.2397, 0.6504], ["O", 0.4523, 0.9068, 0.0297], ["Hf", 0.5232, 0.9933, 0.4692]]}, "structure_after_r2scan": {"lattice_angstrom": [[11.701, 0.111, 0.036], [0.111, 11.246, 0.321], [0.036, 0.321, 11.424]], "sites_fractional": [["O", 0.1384, 0.5482, 0.0836], ["O", 0.5186, 0.294, 0.7139], ["O", 0.6814, 0.5369, 0.8835], ["O", 0.3908, 0.161, 0.9069], ["Ga", 0.7108, 0.4048, 0.9905], ["O", 0.9903, 0.9272, 0.4283], ["O", 0.3598, 0.3932, 0.8599], ["Ga", 0.9556, 0.3306, 0.9135], ["Hf", 0.6906, 0.9571, 0.7083], ["Ga", 0.3269, 0.3605, 0.2302], ["N", 0.8638, 0.9371, 0.6362], ["Ga", 0.4478, 0.8991, 0.7126], ["Ga", 0.4943, 0.8529, 0.2525], ["O", 0.7586, 0.9728, 0.9836], ["Ga", 0.1329, 0.4872, 0.3611], ["O", 0.7985, 0.3092, 0.9007], ["Ga", 0.8484, 0.3685, 0.5534], ["Hf", 0.6167, 0.8612, 0.9691], ["Ga", 0.0181, 0.5574, 0.7892], ["Ga", 0.9083, 0.6244, 0.4015], ["O", 0.5308, 0.7031, 0.9521], ["N", 0.3507, 0.5754, 0.9838], ["O", 0.9777, 0.8955, 0.8675], ["O", 0.9448, 0.1463, 0.9378], ["Ga", 0.1324, 0.702, 0.0124], ["Hf", 0.4512, 0.5515, 0.341], ["O", 0.093, 0.7595, 0.6551], ["N", 0.8878, 0.2121, 0.5054], ["O", 0.2992, 0.6277, 0.506], ["N", 0.4067, 0.965, 0.3257], ["O", 0.8434, 0.4762, 0.4287], ["Ga", 0.7536, 0.476, 0.2852], ["O", 0.0318, 0.4306, 0.2608], ["Hf", 0.2103, 0.8085, 0.7849], ["Hf", 0.5969, 0.2548, 0.1957], ["O", 0.7154, 0.807, 0.8166], ["Hf", 0.4966, 0.5252, 0.8965], ["Ga", 0.4258, 0.2781, 0.0091], ["N", 0.5523, 0.3789, 0.0123], ["O", 0.066, 0.625, 0.4224], ["O", 0.3097, 0.9748, 0.7921], ["N", 0.1406, 0.3583, 0.4768], ["O", 0.6156, 0.8308, 0.1507], ["O", 0.5306, 0.6084, 0.4995], ["Ga", 0.3756, 0.2619, 0.7717], ["Hf", 0.3093, 0.0071, 0.9722], ["O", 0.9413, 0.5011, 0.9283], ["O", 0.9012, 0.6721, 0.7687], ["N", 0.6401, 0.0954, 0.5729], ["N", 0.2399, 0.8204, 0.9768], ["O", 0.2416, 0.0761, 0.1259], ["Hf", 0.2462, 0.066, 0.6332], ["Ga", 0.121, 0.225, 0.3733], ["Hf", 0.929, 0.9907, 0.279], ["O", 0.4164, 0.7038, 0.229], ["Hf", 0.0944, 0.3413, 0.6606], ["O", 0.711, 0.1853, 0.0928], ["O", 0.2814, 0.5008, 0.2998], ["O", 0.9323, 0.4047, 0.679], ["O", 0.4326, 0.4066, 0.4868], ["Ga", 0.4133, 0.6509, 0.6122], ["Ga", 0.5396, 0.4283, 0.6042], ["O", 0.765, 0.7335, 0.0231], ["Ga", 0.0342, 0.0539, 0.8334], ["O", 0.0278, 0.1697, 0.704], ["O", 0.4806, 0.4049, 0.249], ["O", 0.1429, 0.6386, 0.8591], ["O", 0.3946, 0.0095, 0.5764], ["O", 0.847, 0.8525, 0.211], ["N", 0.3568, 0.7642, 0.7091], ["O", 0.4904, 0.5367, 0.7124], ["O", 0.0274, 0.3188, 0.0619], ["O", 0.1201, 0.522, 0.6641], ["Ga", 0.6501, 0.2125, 0.6846], ["Ga", 0.9532, 0.8213, 0.721], ["Ga", 0.3043, 0.3119, 0.4902], ["Hf", 0.8958, 0.8653, 0.0337], ["N", 0.285, 0.2312, 0.3363], ["O", 0.7045, 0.321, 0.3191], ["Ga", 0.7761, 0.6609, 0.8716], ["Hf", 0.7262, 0.1764, 0.4359], ["O", 0.1388, 0.0989, 0.496], ["Ga", 0.7764, 0.1429, 0.9502], ["O", 0.6874, 0.3512, 0.5845], ["Ga", 0.7342, 0.7183, 0.1936], ["O", 0.8709, 0.6124, 0.2407], ["O", 0.5477, 0.9577, 0.8227], ["O", 0.7259, 0.117, 0.7938], ["Ga", 0.3445, 0.0975, 0.2514], ["Hf", 0.3889, 0.7283, 0.0506], ["O", 0.1066, 0.3686, 0.84], ["Ga", 0.657, 0.6915, 0.4326], ["O", 0.9839, 0.7088, 0.0562], ["N", 0.806, 0.7213, 0.4776], ["Hf", 0.2228, 0.4617, 0.9564], ["O", 0.9947, 0.9893, 0.11], ["O", 0.577, 0.8721, 0.6094], ["O", 0.1535, 0.0884, 0.9282], ["O", 0.1148, 0.9669, 0.706], ["Hf", 0.979, 0.0719, 0.5668], ["O", 0.7909, 0.0193, 0.3816], ["O", 0.7937, 0.447, 0.1214], ["O", 0.2849, 0.3368, 0.0778], ["Ga", 0.8415, 0.8754, 0.4863], ["Hf", 0.9657, 0.5102, 0.1182], ["Ga", 0.1522, 0.6468, 0.557], ["O", 0.5906, 0.8384, 0.3879], ["O", 0.0349, 0.1429, 0.2658], ["O", 0.5853, 0.1306, 0.3386], ["Hf", 0.0795, 0.1464, 0.0821], ["O", 0.4504, 0.1788, 0.1477], ["N", 0.6414, 0.6025, 0.2917], ["N", 0.2723, 0.2432, 0.6514], ["O", 0.4462, 0.909, 0.0337], ["Hf", 0.5268, 0.9894, 0.4567]]}, "run_times": ["r²SCAN and HSE06 on the channel's crystal in our DFT code (4 atoms): 11 s on 16 vCPUs (Intel Xeon).", "melt, quench and vibrations of the glass with PET-MAD, 6 runs (115 atoms): 1,397 to 2,280 s each on 4 vCPUs (AMD EPYC, Intel Xeon).", "r²SCAN relaxation of the glass in our DFT code, 6 runs (115 atoms): 350 to 626 s each on 16 vCPUs (Intel Xeon).", "levels of the glass in our DFT code, once with HSE06 and twice with dielectric-dependent PBE0, 6 runs (115 atoms): 727 to 950 s each on 16 vCPUs (Intel Xeon).", "melt and quench of the insulator on the channel with PET-MAD, 10 runs (296 atoms): 914 to 2,823 s each on 16 vCPUs (AMD EPYC, Intel Xeon).", "r²SCAN relaxation of the stack in our DFT code, 10 runs (386 atoms): 538 to 1,418 s each on 16 vCPUs (Intel Xeon)."]}